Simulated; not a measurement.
{"material": "amorphous SiO₂/largely crystalline HfO₂ with an oxide layer of 75% Na and 25% Ta", "family": "dipole layers between amorphous silica and largely crystalline hafnia", "design": {"dopant": "Na", "codopant": "Ta", "share": 25}, "added_cations_1e14_per_cm2": {"Na": 5.44, "Ta": 1.81}, "method": "Learned potentials made this structure. NEP89 quenched the two films, and PET-MAD relaxed them, and then, with every mass set to 25 u, melted the middle of the stack at 5000 K, held it at 3200 K for 4.5 ps, cooled it to 1400 K in 9 ps and then to 100 K, and relaxed it. r²SCAN at 500 eV (PAW, Γ point, dipole correction) then relaxed it for up to 12 steps, towards 0.12 eV/Å. Atoms tagged 0 stayed where the potentials put them, and those tagged 2 moved as one body. The undoped stacks' and crystalline oxides' values were calculated beforehand in the DFT code, with the same PAW files. A threshold shift is the vacuum step of a blank, which is the same stack with a layer of HfO₂, less this stack's.", "check_against_measurements": "This method missed its check: for six elements, differences between mean shifts were 0.32 V off, where 0.25 was allowed and predicting no change gives 0.44. That supports a large change's direction, and not its size. The other quantities are unchecked. No measured shift was compared for Na.", "limits": "There is no silicon channel, gate metal or fixed charge, and the layer was put at the interface by hand. The potentials have no explicit long-range electrostatics. PET-MAD's energies favour large dipoles more than r²SCAN's do, so it probably exaggerates differences between layers. The slab's free faces can set its gap. The melt's height is fixed by an assumed volume for each oxide, which the added thickness mostly repeats.", "note": "This is one small glass. Its step scatters from glass to glass by 0.6 to 1.2 V, depending on the layer, so only the mean of many is a prediction. A state's shares are as the DFT code divides it among the atoms, and another division would give other shares.", "zero_of_the_shifts": "The blank only adds HfO₂ to HfO₂, which should shift nothing, yet its vacuum step lies 0.26 ± 0.05 V from that of the stack with no layer, for an unknown cause. So the zero of these shifts is unsure by about that much, and those from the blank were mostly more negative than the measured ones.", "threshold_shift_of_all_cells_V": {"mean": -1.334, "standard_error": 0.088, "cells": 127, "mean_from_the_stack_with_no_layer": -1.066}, "r2SCAN": {"vacuum_step_hafnia_less_silica_eV": -0.444, "slab_gap_eV": 4.049, "highest_filled_state_shares": {"O": 0.94, "Si": 0.0, "Hf": 0.06, "Na": 0.0, "Ta": 0.0}, "lowest_empty_state_shares": {"O": 0.52, "Si": 0.19, "Hf": 0.09, "Na": 0.05, "Ta": 0.15}, "threshold_shift_V": -0.522, "largest_force_left_eV_per_angstrom": 0.634, "dopants": {"Na": {"effective_coordination_number": 3.87, "oxygen_bond_angstrom": 2.36, "share_of_its_oxygens_on_Si": 0.8, "share_of_its_oxygens_on_Hf": 0.4}, "Ta": {"effective_coordination_number": 5.2, "oxygen_bond_angstrom": 1.939, "share_of_its_oxygens_on_Si": 0.2, "share_of_its_oxygens_on_Hf": 0.7}}, "Si_O_Si_bridges": 41, "oxygens_on_one_Si": 14, "O_O_bonds": 0}, "HSE06_on_that_structure": {"vacuum_step_hafnia_less_silica_eV": -0.52, "slab_gap_eV": 4.992}, "structure_from_the_learned_potentials": {"cell_angstrom": [10.5, 10.5, 28.0], "elements": "O Si Si Si O O O Si O O O O O O O Si O O Si Si O O Si O O Si O O Si O Si O Si O Si O O O Si O O O O O Si Si O O O Si O O O O Si O O Si O O O O O Si O Si O Si Si Si O O O O Hf O O O Hf Hf O Hf O Hf Hf O O Hf O O O O Hf O O O O Hf Hf O O O Hf O O Hf O O O O Hf O Hf Hf O O Hf Hf Hf O O O O O O O O O Hf O O Hf Hf Hf Hf O O O O Hf O O O O Na Ta O Na Na Ta O Na O O O Na O O O Na", "tags": "0001010110010101001110110111000101111000000100001001010101111010110001011212121111122222121211121222222211212221121212112122121111212212112221111111111111111111", "positions_angstrom": [[7.743, 0.365, 5.388], [9.655, 6.299, 8.007], [7.18, 1.645, 6.263], [8.208, 7.248, 10.7], [1.966, 5.513, 5.59], [2.901, 3.914, 9.599], [10.245, 7.582, 7.222], [2.42, 8.744, 10.006], [9.692, 1.007, 10.419], [6.762, 8.245, 5.194], [7.498, 1.3, 7.841], [3.52, 3.422, 14.475], [8.402, 5.485, 7.356], [9.671, 1.083, 14.805], [0.429, 5.288, 7.928], [8.202, 9.177, 15.451], [3.124, 0.401, 6.615], [3.268, 7.054, 7.352], [0.502, 8.203, 11.377], [1.956, 3.315, 10.753], [7.984, 6.039, 11.683], [9.973, 4.476, 5.637], [5.194, 7.452, 10.714], [8.787, 3.667, 14.518], [5.882, 6.712, 7.181], [0.076, 7.753, 14.421], [6.761, 7.929, 10.268], [7.317, 0.054, 9.969], [1.796, 0.036, 7.484], [5.55, 1.588, 6.064], [4.544, 6.226, 7.939], [1.452, 7.385, 10.296], [3.195, 3.532, 8.031], [9.094, 6.643, 9.447], [0.484, 1.78, 15.376], [1.425, 0.582, 15.906], [1.225, 2.309, 14.001], [1.057, 1.199, 8.379], [6.973, 10.341, 8.39], [4.412, 6.795, 5.054], [4.245, 4.676, 7.557], [9.366, 8.758, 5.202], [4.045, 2.17, 8.14], [4.816, 6.327, 9.526], [7.913, 9.271, 5.783], [8.308, 4.665, 5.959], [7.144, 5.593, 5.155], [2.264, 9.379, 8.53], [0.235, 2.869, 16.572], [2.872, 6.86, 5.775], [5.365, 10.351, 8.032], [3.975, 8.584, 10.421], [7.734, 9.245, 7.432], [1.402, 9.584, 11.075], [6.051, 6.814, 5.569], [0.425, 3.306, 10.081], [7.751, 3.126, 5.933], [8.042, 1.331, 10.761], [7.578, 2.803, 10.479], [1.915, 1.661, 10.825], [0.782, 7.938, 12.948], [1.903, 3.441, 7.019], [9.393, 8.351, 11.206], [0.908, 4.65, 6.496], [2.228, 3.974, 12.182], [2.074, 3.695, 13.794], [0.64, 10.018, 6.513], [0.274, 8.526, 6.022], [4.538, 0.976, 7.182], [0.554, 1.638, 9.856], [1.712, 7.989, 5.384], [5.19, 6.842, 12.15], [8.298, 2.195, 17.281], [2.125, 5.709, 21.124], [9.923, 2.353, 18.739], [10.098, 2.214, 20.918], [1.257, 4.846, 14.5], [2.126, 9.21, 21.127], [7.938, 1.896, 14.24], [4.451, 2.316, 18.88], [3.308, 9.272, 17.149], [9.94, 5.603, 18.809], [0.87, 9.266, 17.729], [3.591, 9.208, 22.525], [6.256, 0.466, 21.423], [7.371, 2.217, 21.125], [4.843, 5.715, 20.941], [6.256, 7.463, 21.423], [6.14, 2.64, 14.696], [4.886, 0.462, 22.898], [3.348, 7.533, 19.099], [7.702, 3.966, 22.942], [9.787, 9.03, 18.853], [8.625, 3.944, 19.117], [7.219, 7.872, 15.433], [7.368, 9.215, 21.128], [1.294, 7.924, 15.448], [3.591, 2.208, 22.525], [8.848, 2.214, 22.506], [10.14, 7.464, 22.872], [7.7, 0.466, 22.94], [10.096, 5.713, 20.918], [3.59, 5.709, 22.523], [4.843, 9.214, 20.942], [0.663, 7.337, 19.267], [10.05, 4.836, 15.558], [2.443, 7.458, 22.941], [8.636, 7.345, 18.839], [2.443, 3.959, 22.941], [4.886, 7.46, 22.898], [1.011, 0.459, 21.406], [6.012, 5.607, 17.339], [1.94, 7.369, 17.391], [1.011, 3.959, 21.403], [0.938, 0.916, 19.045], [2.443, 0.458, 22.946], [7.197, 3.896, 17.704], [8.848, 5.713, 22.505], [4.394, 5.74, 18.711], [5.991, 3.833, 19.291], [10.142, 3.96, 22.874], [8.845, 0.386, 18.979], [10.139, 0.463, 22.873], [4.886, 3.962, 22.899], [5.937, 7.408, 19.235], [4.844, 2.216, 20.942], [3.496, 0.399, 19.136], [6.069, 9.158, 17.444], [4.602, 9.11, 18.869], [3.416, 6.161, 17.022], [2.126, 2.207, 21.127], [7.124, 7.292, 17.498], [1.01, 7.46, 21.403], [8.847, 9.213, 22.506], [7.281, 0.452, 17.682], [7.37, 5.714, 21.126], [8.529, 5.393, 17.04], [0.616, 3.939, 19.269], [7.701, 7.463, 22.94], [6.256, 3.964, 21.424], [10.096, 9.213, 20.918], [5.749, 2.228, 17.203], [3.481, 3.991, 18.934], [6.054, 0.52, 19.27], [10.161, 0.19, 12.665], [4.496, 2.144, 15.484], [0.554, 5.857, 17.149], [9.13, 4.368, 10.839], [5.21, 9.104, 15.352], [2.175, 0.268, 17.669], [4.238, 0.526, 14.775], [6.126, 4.571, 10.868], [9.621, 6.483, 14.553], [9.478, 9.014, 14.468], [7.335, 0.078, 15.363], [6.979, 6.363, 13.608], [8.624, 9.227, 17.055], [3.279, 1.881, 17.1], [8.02, 1.104, 12.409], [2.41, 9.68, 14.364]]}, "structure_after_r2SCAN": {"cell_angstrom": [10.5, 10.5, 28.0], "elements": "O Si Si Si O O O Si O O O O O O O Si O O Si Si O O Si O O Si O O Si O Si O Si O Si O O O Si O O O O O Si Si O O O Si O O O O Si O O Si O O O O O Si O Si O Si Si Si O O O O Hf O O O Hf Hf O Hf O Hf Hf O O Hf O O O O Hf O O O O Hf Hf O O O Hf O O Hf O O O O Hf O Hf Hf O O Hf Hf Hf O O O O O O O O O Hf O O Hf Hf Hf Hf O O O O Hf O O O O Na Ta O Na Na Ta O Na O O O Na O O O Na", "tags": "0001010110010101001110110111000101111000000100001001010101111010110001011212121111122222121211121222222211212221121212112122121111212212112221111111111111111111", "positions_angstrom": [[7.743, 0.365, 5.388], [9.655, 6.299, 8.007], [7.18, 1.645, 6.263], [8.219, 7.078, 10.725], [1.966, 5.513, 5.59], [2.848, 3.868, 9.578], [10.245, 7.582, 7.222], [2.436, 8.63, 9.939], [9.739, 0.777, 10.407], [6.762, 8.245, 5.194], [7.498, 1.3, 7.841], [3.831, 2.842, 14.291], [8.402, 5.485, 7.356], [9.896, 0.406, 14.404], [0.429, 5.288, 7.928], [8.374, 8.334, 15.105], [3.124, 0.401, 6.615], [3.268, 7.054, 7.352], [0.574, 7.798, 11.231], [2.039, 3.12, 10.748], [7.956, 5.777, 11.577], [9.973, 4.476, 5.637], [5.202, 7.414, 10.744], [9.061, 2.969, 14.027], [5.882, 6.712, 7.181], [0.28, 6.963, 14.089], [6.787, 7.814, 10.354], [7.321, -0.076, 9.946], [1.796, 0.036, 7.484], [5.55, 1.588, 6.064], [4.544, 6.226, 7.939], [1.488, 7.243, 9.975], [3.195, 3.532, 8.031], [9.066, 6.671, 9.4], [0.709, 1.048, 15.028], [1.602, -0.221, 15.481], [1.517, 1.735, 13.78], [1.057, 1.199, 8.379], [6.973, 10.341, 8.39], [4.412, 6.795, 5.054], [4.245, 4.676, 7.557], [9.366, 8.758, 5.202], [4.045, 2.17, 8.14], [4.856, 6.27, 9.54], [7.913, 9.271, 5.783], [8.308, 4.665, 5.959], [7.144, 5.593, 5.155], [2.264, 9.379, 8.53], [0.355, 2.065, 16.263], [2.872, 6.86, 5.775], [5.365, 10.351, 8.032], [3.997, 8.514, 10.32], [7.734, 9.245, 7.432], [1.446, 9.242, 11.173], [6.051, 6.814, 5.569], [0.429, 3.159, 10.29], [7.751, 3.126, 5.933], [8.099, 1.109, 10.81], [7.725, 2.611, 10.613], [2.009, 1.464, 10.707], [0.95, 7.089, 12.597], [1.903, 3.441, 7.019], [9.468, 8.1, 11.266], [0.908, 4.65, 6.496], [2.507, 3.644, 12.168], [2.357, 3.141, 13.716], [0.64, 10.018, 6.513], [0.274, 8.526, 6.022], [4.538, 0.976, 7.182], [0.557, 1.526, 9.89], [1.712, 7.989, 5.384], [5.094, 7.07, 12.28], [8.349, 1.32, 16.688], [2.179, 4.86, 20.74], [10.006, 1.523, 18.314], [10.152, 1.364, 20.533], [1.513, 4.212, 14.492], [2.18, 8.36, 20.743], [8.1, 1.258, 14.262], [4.462, 1.506, 18.554], [3.385, 8.434, 16.771], [9.94, 4.766, 18.462], [0.939, 8.448, 17.334], [3.645, 8.359, 22.14], [6.31, -0.384, 21.038], [7.425, 1.367, 20.741], [4.897, 4.865, 20.556], [6.31, 6.614, 21.039], [6.446, 2.303, 14.95], [4.94, -0.387, 22.513], [3.434, 6.702, 18.719], [7.755, 3.116, 22.557], [9.874, 8.191, 18.48], [8.653, 3.056, 18.588], [7.398, 7.037, 15.026], [7.422, 8.365, 20.743], [1.5, 7.115, 15.098], [3.645, 1.358, 22.14], [8.902, 1.364, 22.121], [10.194, 6.614, 22.488], [7.754, -0.383, 22.556], [10.15, 4.863, 20.533], [3.644, 4.859, 22.138], [4.897, 8.364, 20.557], [0.717, 6.529, 18.911], [10.174, 4.106, 15.262], [2.497, 6.608, 22.556], [8.687, 6.511, 18.469], [2.497, 3.109, 22.556], [4.94, 6.61, 22.513], [1.065, -0.391, 21.021], [6.054, 4.792, 16.92], [2.049, 6.537, 17.056], [1.065, 3.109, 21.018], [1.018, 0.085, 18.639], [2.497, -0.391, 22.561], [7.184, 3.039, 17.183], [8.902, 4.863, 22.121], [4.47, 4.889, 18.34], [6.03, 3.01, 18.849], [10.195, 3.111, 22.489], [8.923, -0.417, 18.562], [10.192, -0.386, 22.489], [4.94, 3.113, 22.514], [6.012, 6.582, 18.832], [4.898, 1.366, 20.557], [3.569, -0.434, 18.736], [6.129, 8.314, 16.972], [4.71, 8.286, 18.456], [3.428, 5.23, 16.688], [2.18, 1.358, 20.742], [7.203, 6.458, 17.097], [1.064, 6.61, 21.018], [8.901, 8.363, 22.121], [7.333, -0.42, 17.306], [7.424, 4.864, 20.741], [8.562, 4.573, 16.606], [0.642, 3.11, 18.902], [7.755, 6.614, 22.555], [6.31, 3.115, 21.039], [10.15, 8.364, 20.533], [5.819, 1.218, 16.992], [3.498, 3.166, 18.618], [6.146, -0.461, 18.921], [10.042, -0.439, 12.408], [4.697, 1.46, 15.267], [0.564, 5.109, 16.856], [9.275, 3.929, 11.85], [5.57, 8.361, 14.387], [2.258, -0.584, 17.272], [4.613, -0.052, 14.343], [6.491, 4.349, 10.192], [9.818, 5.683, 14.143], [9.708, 8.233, 14.201], [7.528, -0.767, 14.987], [6.724, 5.632, 13.408], [8.708, 8.354, 16.719], [3.366, 1.099, 16.704], [7.998, 0.646, 12.369], [2.718, 8.906, 13.978]]}, "run_times": ["melt and quench of 2 cells with the learned potential PET-MAD, 64 runs (160 atoms): 1,994 to 6,026 s each on 4 vCPUs (AMD EPYC, Intel Xeon).", "r²SCAN relaxation, 127 runs (160 atoms): 106 to 1,113 s each on 16 vCPUs (AMD EPYC, Intel Xeon).", "HSE06 single point, 4 runs (160 atoms): 590 to 739 s each on 16 vCPUs (AMD EPYC, Intel Xeon)."]}